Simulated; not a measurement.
{"formula": "LaFe4As12", "space_group": "Im-3", "property": "Raman spectrum", "method": {"name": "harmonic modes at Γ, from force constants by displacements in r²SCAN", "program": "The DFT code, with our own scripts for the modes and their symmetries", "known_error": "In our tests on 8 metals, half of 23 measured Raman lines were met within 2.1%, but three were 13 to 15% off."}, "notes": ["Only a few kinds of bond are examined in naming a mode's motion, so it may also stretch others.", "The lines' areas aren't calculated.", "Scattering by magnons is left out.", "The k-points can move a metal's low modes far: in our tests a denser mesh raised one by half in one metal, and made a large imaginary one real in another."], "caution": "Some of these results are doubtful; see the notes after them.", "values": {"lines_allowed_by_symmetry": 8, "strongest_line_cm-1": null, "strongest_line_percent_of_area": null, "strongest_line_efficiency_1e-9_per_cm_per_sr": null, "total_efficiency_1e-9_per_cm_per_sr": null, "lines": [{"frequency_cm-1": 111, "symmetry": "Tg", "kinetic_energy_and_motion": "As 100%"}, {"frequency_cm-1": 149, "symmetry": "Tg", "kinetic_energy_and_motion": "As 100%"}, {"frequency_cm-1": 183, "symmetry": "Eg", "kinetic_energy_and_motion": "As 100%"}, {"frequency_cm-1": 195, "symmetry": "Tg", "kinetic_energy_and_motion": "As 100%"}, {"frequency_cm-1": 206, "symmetry": "Tg", "kinetic_energy_and_motion": "As 100%; stretches Fe–As"}, {"frequency_cm-1": 212, "symmetry": "Ag", "kinetic_energy_and_motion": "As 100%"}, {"frequency_cm-1": 218, "symmetry": "Eg", "kinetic_energy_and_motion": "As 100%"}, {"frequency_cm-1": 221, "symmetry": "Ag", "kinetic_energy_and_motion": "As 100%"}], "optical_modes_by_where_symmetry_allows_them": {"Raman": "2Ag + 2Eg + 4Tg", "infrared": "8Tu", "neither Raman nor infrared": "2Au + 2Eu"}}, "structure": {"cell": {"a": 8.307}, "sites": [["La", "2a", 0, 0, 0], ["Fe", "8c", 0.25, 0.25, 0.25], ["As", "24g", 0, 0.1554, 0.3444]], "relaxed_in": "r²SCAN", "starting_structure": "a calculated one from the Materials Project"}, "ground_state": {"method": "r²SCAN", "program": "dft", "energy_above_hull_meV_per_atom": 0, "magnetic_order": "ferromagnetic"}, "notes_on_the_results": {"notes": ["In frozen waves, with the same functional and other k-points, the mode nearest to the one at 111 cm⁻¹ lies at 87, so that frequency is doubtful.", "In r²SCAN the crystal has no gap, so any laser would be in resonance.", "Its harmonic spectrum, by frozen waves, has a mode of 117i cm⁻¹ at H, so the crystal may distort at 0 K, and all of this is for the undistorted structure. r²SCAN can invent an imaginary mode in a magnetic metal: in our test it gave a stable ferromagnet (hcp Co) a large one, in two programs.", "The remaining notes are on the crystal's structure and ground state.", "DFT often gives a metal weak moments that the real one lacks, so this one's may not be real.", "The ground state's Fermi level lies about 0.6 eV below a gap of about 0.5 eV, with 1 hole between them for every 17 atoms."]}, "run_times": {"this_property": ["r²SCAN finite-difference Γ-point phonons with their ground state (17 atoms, 7×7×7 k-mesh, spin-polarised): 22 min on 16 vCPUs (AMD EPYC)."]}}